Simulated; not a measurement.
{"formula": "SrAl4Se7", "space_group": "Pmn2_1", "property": "spin–orbit splittings at the band edges", "method": {"name": "r²SCAN with spin–orbit coupling", "program": "dft", "known_error": "In our tests on 11 semiconductors with no atom heavier than tellurium, r²SCAN's split-off energies were typically 5% under the measured ones (in Carrier and Wei, arXiv:cond-mat/0403409), while its gaps are usually too narrow, and its spin splittings have had only one test against measurement (Sakano et al., arXiv:1205.3005)."}, "notes": ["The bands, and so the gap, were made self-consistent with spin–orbit coupling, with no atom moved.", "Coordinates of k are in the reciprocal axes of the conventional cell.", "The remaining notes are on the crystal's structure and ground state.", "The gap in r²SCAN+rVV10 is typically 20 to 30% too narrow, by our tests."], "structure": {"cell": {"a": 15.519, "b": 6.508, "c": 6.223}, "sites": [["Sr", "2a", 0, 0.1107, 0], ["Al", "4b", 0.1204, 0.6606, 0.3004], ["Al", "4b", 0.249, 0.1765, 0.3142], ["Se", "2a", 0, 0.847, 0.432], ["Se", "4b", 0.1141, 0.3128, 0.4097], ["Se", "4b", 0.1154, 0.6981, 0.9207], ["Se", "4b", 0.2457, 0.182, 0.9219]], "relaxed_in": "r²SCAN+rVV10", "starting_structure": "a calculated one from the Alexandria database"}, "values": {"r²SCAN_gap_without_the_coupling_eV": 3.1, "r²SCAN_gap_with_the_coupling_eV": 3.04, "valence_top_at": "near k = (0.5, 0, 0.08)", "conduction_bottom_at": "Γ", "valence_spin_splitting_meV": 25, "conduction_spin_splitting_meV": 0, "conduction_spin_splitting_coefficient_α_eV_Å": "under 0.05"}, "ground_state": {"method": "r²SCAN+rVV10", "program": "dft", "energy_above_hull_meV_per_atom": 49, "magnetic_order": "none"}, "notes_on_the_results": {"notes": ["Without the coupling, neither edge is a threefold level that lies clear of the other bands, so no split-off energy is given.", "Spins at the valence edge: the band's two branches lie 25 meV apart. The edge lies 0.084 Å⁻¹ from the zone-boundary point k = (0.5, 0, 0), where time reversal makes them meet, and 13 meV higher than the band there. At that point another level lies only 6.9 meV away, so no one linear coefficient describes it. In the directions that were tried, a step of 0.004 Å⁻¹ parts the two levels nearest the gap as an α of up to 0.42 eV Å would, which doesn't count.", "Spins at the conduction edge: the band's two branches lie within 1 meV of each other. Near Γ they have no splitting that is linear in k, or one with a coefficient under 0.05 eV Å. The fit gives about 0.035, which is too small to be resolved here."]}, "run_times": {"this_property": ["r²SCAN single point (24 atoms, 18 k-points): 17 s on 4 vCPUs (AMD EPYC).", "r²SCAN single point (24 atoms, 60 k-points): 20 s on 16 vCPUs (AMD EPYC).", "r²SCAN single point with band energies, 2 runs (24 atoms, 18 k-points): 18 s (bands at 19 k-points) and 23 s (bands at 36 k-points) on 16 vCPUs (AMD EPYC).", "r²SCAN+SOC single point with band energies (24 atoms, 18 k-points, with a search for the band edges over many further k-points): 3.8 min on 16 vCPUs (AMD EPYC).", "Together these used 77 vCPU-minutes."]}}